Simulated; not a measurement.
{"formula": "SrLa2Pt", "space_group": "R-3m", "property": "relaxed structure and formation energy", "method": {"name": "r²SCAN", "program": "our DFT code", "known_error": "On alloys and other crystals with few anions or none in our tests, it missed measured formation enthalpies by 0.05 eV per atom and volumes by 1.5% on average. Its competing phases and elements may have used any of our builds. Put on one zero, their energies agreed within 0.13 meV per atom in nine of ten, but about one magnetic run in fifty ended in another state."}, "notes": ["A learned potential took the relaxation's first steps, and DFT finished it. No distortion of lower symmetry was looked for, except any that an order of spins or orbitals brings, so the crystal may be unstable against one.", "The values with spin–orbit coupling rest on a further run, with no atom moved and the spins started along c. All the others leave it out. In our tests on six compounds, our DFT code and VASP differed by 0.01 eV per atom on average in the coupling's effect on the formation energy.", "The hull is built from a list of measured and predicted phases of these elements, in the same method. Most of those were relaxed by a learned potential and then loosely by DFT, which in a few left the potential's cell as it was.", "In our tests the cohesive energies of 22 transition metals missed by 0.4 eV per atom on average, and a compound carries its elements' errors in proportion.", "The states at the Fermi level are averaged over about 0.1 eV.", "The formation energy is relative to fcc Sr (ferromagnetic in r²SCAN, unlike the real metal; the moments lower that metal by about 8 meV per Sr atom), double hcp La and fcc Pt.", "Our list of phases has no other structure of this formula, so none was compared."], "caution": "Some of these results are doubtful; see the notes after them.", "values": {"formation_energy_eV_per_atom": -0.603, "energy_above_hull_meV_per_atom": 87, "cohesive_energy_eV_per_atom": 4.44, "band_gap_eV": 0.0, "states_at_fermi_level_per_eV_per_atom": 1.14, "unenhanced_sommerfeld_coefficient_mJ_per_K2_per_mol_of_atoms": 2.69, "density_g_per_cm3": 5.68, "volume_Å3_per_atom": 41.0, "magnetic_order": "ferromagnetic", "kind_of_order_is_decided_in_this_method": false, "net_moment_μB_per_formula_unit": 0.46, "formation_energy_with_spin_orbit_eV_per_atom": -0.59, "band_gap_with_spin_orbit_eV": 0.0, "states_at_fermi_level_with_spin_orbit_per_eV_per_atom": 1.12, "dimensions_of_bonding": 3, "is_polar": false, "nearest_neighbours_Å": {"La–Pt": 2.93, "Sr–Sr": 4.27}, "neighbours": {"Sr": "6 Sr at 4.27 Å and 6 La at 4.37 Å [cuboctahedron]", "La": "3 Pt at 2.93 Å, 9 La (3 at 4.02 and 6 at 4.27 Å) and 3 Sr at 4.37 Å", "Pt": "6 La at 2.93 Å [octahedron, angles 87 to 93°]"}, "lowest_mixture_of_other_formulas": [{"formula": "La7Pt3", "space_group": "P6_3mc", "share_of_atoms": 0.714, "formation_energy_eV_per_atom": -0.844, "structure_is_from": "the Materials Project"}, {"formula": "Sr6Pt", "space_group": "Pnma", "share_of_atoms": 0.25, "formation_energy_eV_per_atom": -0.349, "structure_is_from": "Alexandria"}, {"formula": "Sr", "share_of_atoms": 0.036}], "energy_above_that_mixture_meV_per_atom": 87}, "structure": {"cell": {"a": 4.266, "c": 31.215}, "sites": [["Sr", "3a", 0, 0, 0], ["La", "6c", 0, 0, 0.2177], ["Pt", "3b", 0, 0, 0.5]], "relaxed_in": "r²SCAN", "before_relaxation": {"source": "a calculated one from the Alexandria database", "space_group": "R-3m", "cell": {"a": 4.242, "c": 30.699}, "sites": [["Sr", "3a", 0, 0, 0], ["La", "6c", 0, 0, 0.2192], ["Pt", "3b", 0, 0, 0.5]]}}, "notes_on_the_results": {"notes": ["The magnetic order is undecided, since a rougher run with opposed spins, which are slight within the atomic spheres, ended near or below parallel spins and wasn't followed up. DFT often gives a metal weak moments that the real one lacks, so this one's may not be real."]}, "run_times": {"relaxation_and_ground_state": ["The learned potential PET-MAD, first guess at the structure, which DFT may not use (4 atoms): 8 s on 4 vCPUs (AMD EPYC).", "Our DFT code, r²SCAN single point, 5 runs: from 10 s (4 atoms, 242 k-points, light settings) to 52 s (8 atoms, 121 k-points, spin-polarised, light settings) on 4 vCPUs (Intel Xeon), summing to 2.5 min.", "Our DFT code, r²SCAN single point, 2 runs (8 atoms, 128 k-points, spin-polarised, light settings): 52 to 61 s each on 16 vCPUs (Intel Xeon).", "Our DFT code, r²SCAN relaxation, 3 runs (4 atoms): from 39 s (1,728 k-points, 5 steps) to 89 s (1,728 k-points, spin-polarised, 4 steps) on 16 vCPUs (Intel Xeon), summing to 2.8 min.", "Our DFT code, r²SCAN single point with band energies (4 atoms, 1,728 k-points, bands at 165 k-points, spin-polarised): 66 s on 16 vCPUs (Intel Xeon).", "Our DFT code, r²SCAN single point with density of states (4 atoms, 968 k-points, spin-polarised): 34 s on 16 vCPUs (Intel Xeon).", "Our DFT code, r²SCAN+SOC single point with density of states (4 atoms, 968 k-points): 2.3 min on 16 vCPUs (Intel Xeon).", "Together these used 2.5 vCPU-hours."]}}